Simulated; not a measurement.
{"film": "amorphous In₂O₃", "defect": "one H in an oxygen vacancy", "method": "Plane-wave PAW DFT in VASP 6.6.1, with the potentials In_d, Ga_d_GW, Zn, O and H, at 450 eV, in a periodic amorphous cell of about 72 metal atoms, made self-consistent at the one k-point (¼, ¼, ¼). Each run begins with a rough one in PBEsol, which in a charged cell gives a BRMIX warning, as it starts from neutral atoms. Every run is a single point at a structure that r²SCAN relaxed in our DFT code, in a cell that a learned potential had quenched. A defect's structure is a minimum from a search about one site. It needn't be the lowest there, nor its charge the stable one. The cell has one defect for about 100 O, and a uniform background cancels any charge. Its O are matched to the perfect film's by the least movement, which also names any vacant site, and a distance from the defect is from the nearest of that site and its H. r²SCAN and LAK are meta-GGAs, and HSE06 is a screened hybrid. A shift is a core electron's binding energy, as XPS sees it, less its element's mean in the perfect cell. An initial-state shift has no hole, and is that of the depth of r²SCAN's 1s level, for the metals too. A shift with the hole comes from the cost in total energy of taking an electron from one atom's O 1s, In 3d, Ga 2p or Zn 2p shell and out of the cell, while the valence electrons relax, without spin, and the atoms and the other core electrons are held. That cost less the 1s level's depth is set against its mean over eight O, or two atoms of that metal, drawn at random from the perfect cell, and the difference is added to the initial-state shift. A defect's cell is aligned with the perfect one on the levels of the half of the atoms that lie furthest from the defect. The atoms described are any hydroxyl's O, the nearest metal to any H on metal and, where electrons are trapped, the nearby metal or pair of metals whose spheres gain most s electrons in r²SCAN. Beside an H, those must also match the metals that hold the electrons in our DFT code. If that leaves no O or no metal, the most changed one is added, which is that within 4 Å whose 1s level the defect moves most, up or down. In, Ga and Zn count as bonded to O within 2.65, 2.35 and 2.5 Å, and to H within 2.45, 2.2 and 2.25, and H to O within 1.3.", "film's_making": "The film is modelled by 7 cubic, periodic and stoichiometric cells of 180 atoms, with no surface and no hydrogen of their own. A learned potential cooled each from a melt, at 30 K/ps from 1,900 to 700 K, at no pressure. Most compositions were cooled more slowly, but those like this one then tend to crystallise. 5 more of this film's cells were dropped for beginning to crystallise. r²SCAN relaxed the cells to zero pressure, though a cube keeps a shear stress of about 1 GPa, and aged them: it put a vacancy (neutral, and +2) or a proton at each O, or a hydride beside each metal atom, relaxed, undid that and relaxed again, and kept any form that was over 0.04 eV lower with no O–O or metal–metal bond. A wider search can still find lower ones. A sputtered or ALD film isn't made so, and its structure may differ.", "known_errors": "An initial-state shift can have the wrong sign beside a defect: in our first 450 or so defects, r²SCAN's hole added 0.4 to 1.0 eV at a hydroxyl, and took 0.3 to 1.0 eV from a metal with trapped electrons, 0.2 ± 0.1 from a hydride's metal and 0.1 ± 0.2 from an O beside a vacancy. Beside a charged defect that was alone, with no free carriers, the shifts would be roughly 0.2 eV higher for each positive charge and lower for each negative one, which can be 100% of them, and that isn't added. The few drawn atoms leave the zero of the shifts with a hole unsure by about 0.04 eV, or 8% of a shift of 0.5 eV. In five defects' cells, a cutoff of 600 eV or four k-points moved r²SCAN's shifts by at most 0.01 eV, or 2% of their mean size. Between gases, such shifts were within about 5% of those of PySCF with all electrons, though each metal had only two or three gases. No larger cell was tried, and no second code has repeated a film.", "lab_check": "Against hydroxyls' measured O 1s shifts in eight crystalline hydroxides and oxyhydroxides, r²SCAN's were 14% (0.16 eV) off on average, mostly too small, which passes our bar of 25%. LAK's and HSE06's were 12% off. In amorphous InGaZnO₄, ZnGa₂O₄ and ZnAl₂O₄, seven separations of O 1s from a metal's line, less the same in that metal's own oxide, were 92% (0.23 eV) off in r²SCAN, which misses that bar, though the sources themselves scatter by 0.1 to 0.3 eV. The shifts of metal–metal bonds in GaSe and InSe had the right sign and were 33% too small, but are too few for a test. No shift at a vacancy or a hydride was checked.", "series": "XPS shifts: single H atoms in oxygen vacancies in amorphous In₂O₃", "cell": {"name": "cell 1, site 115", "atoms_with_no_defect": "In72 O108", "side_Å": 13.46, "film's_density_g/cm³": 6.77}, "charge": "+1", "hydrogen_is": "H on metal", "metals_about_the_vacant_site_in_the_perfect_film": "In3", "atoms_within_4_Å_of_the_defect_or_described_below,_by_their_numbers_in_this_cell,_xyz_in_Å": "the vacant site: -0.71 0.03 -1.48; H 179: 0.00 0.00 0.00; O 129: -0.75 -0.84 -2.68; In 50: -1.33 -1.18 -0.63; In 6: 0.45 1.70 -0.56; In 37: -1.77 0.81 -3.44; O 108: -2.78 0.24 -0.18; O 157: -0.45 2.33 -2.33; O 173: 1.70 -1.23 1.63; In 43: 0.98 0.51 2.51; O 138: 2.52 1.06 -0.87; O 124: 1.39 2.16 1.32; O 97: 1.65 -2.01 -1.32; O 147: -0.97 1.22 2.53; O 146: -1.68 -2.12 1.34; In 3: 1.15 -1.65 -3.27; O 78: -0.99 3.12 0.28; In 19: 3.16 -0.94 -0.17; O 91: -1.88 -3.08 -1.21; In 38: -2.51 1.79 1.30; O 126: -3.24 2.03 -2.65; In 30: -0.09 -2.52 2.59; O 120: 1.99 0.13 -3.95; In 4: -4.53 0.98 -1.23; O 140: -0.92 1.32 -5.21; In 67: -2.24 3.69 -1.38; O 106: -3.19 -0.39 -4.59", "about_this_form": ["The film doesn't go back once this defect is undone, so its changes include a lasting rearrangement."], "atoms": [{"line": "O 1s of atom 157", "is": "the most changed O within 4 Å", "neighbours_(and_how_many_O_each_metal_has)": "In at 2.09 Å (5 O), In at 2.18 Å (5 O), In at 2.29 Å (5 O), In at 2.45 Å (7 O)", "from_the_defect_Å": 2.47, "in_the_perfect_film": "In at 2.09 Å (5 O), In at 2.12 Å (5 O), In at 2.23 Å (7 O)", "moved_from_there_Å": 0.41, "initial-state_shift_in_r²SCAN_eV": 0.15, "of_which_the_change_from_the_perfect_film_eV": 0.67, "shift_with_the_hole_eV": {"r²SCAN": 0.03, "LAK": 0.04, "HSE06": 0.01}}, {"line": "In 3d of atom 6", "is": "the nearest metal to an H on metal", "neighbours": "O at 2.09, 2.14, 2.19, 2.19 and 2.64 Å; H at 1.85 Å; nearest metal In at 3.12 Å", "from_the_defect_Å": 1.85, "in_the_perfect_film": "O at 2.05, 2.09, 2.16, 2.21 and 2.21 Å; nearest metal In at 3.22 Å", "moved_from_there_Å": 0.2, "initial-state_shift_in_r²SCAN_eV": 0.41, "of_which_the_change_from_the_perfect_film_eV": 0.24, "shift_with_the_hole_eV": {"r²SCAN": 0.23, "LAK": 0.24, "HSE06": 0.24}}], "other_atoms_within_4_Å": {"columns": "the atom (and its neighbours), its distance from the defect in Å, its initial-state shift in r²SCAN, and the change in that from the perfect film, in eV", "rows": ["O 129 (In3) 1.48 0.08 0.30", "In 50 (4 O and 1 H, was 5 O) 1.60 0.26 0.41", "In 37 (5 O) 2.37 -0.20 0.04", "O 108 (In3, was In4) 2.45 -0.26 -0.24", "O 173 (In4, was In3) 2.66 0.17 0.15", "In 43 (5 O) 2.74 -0.15 -0.16", "O 138 (In4) 2.87 0.45 -0.12", "O 124 (In4) 2.89 -0.12 -0.51", "O 97 (In3) 2.92 0.01 0.07", "O 147 (In3, was In4) 2.97 -0.50 -0.42", "O 146 (In4) 3.02 0.28 0.40", "In 3 (5 O, was 4 O) 3.08 0.33 0.13", "O 78 (In4) 3.28 -0.03 -0.03", "In 19 (6 O, was 5 O) 3.31 0.12 0.03", "O 91 (In3) 3.32 0.13 0.18", "In 38 (6 O) 3.35 -0.39 -0.25", "O 126 (In4) 3.43 0.19 0.07", "In 30 (6 O) 3.62 0.21 0.37", "O 120 (In4) 3.66 0.25 -0.08", "In 4 (5 O) 3.94 -0.25 -0.35", "O 140 (In3) 3.96 -0.32 0.14", "In 67 (7 O) 3.97 0.26 0.07", "O 106 (In4) 4.00 0.11 0.19"]}, "initial-state_shifts_in_r²SCAN_of_the_cell's_107_O": {"mean_change_from_the_perfect_film_of_the_15_within_4_Å_eV": 0.05, "greatest_eV": {"here": 0.69, "at_the_same_sites_in_the_perfect_film": 0.79}, "number_over_+0.8_eV": {"here": 0, "at_the_same_sites_in_the_perfect_film": 0}}, "rough_addition_to_the_shifts_beside_the_defect_if_it_were_alone,_with_no_background_or_free_carriers,_as_a_point_charge_in_the_film's_calculated_static_permittivity_eV": 0.16, "mean_seconds_for_one_hole_on_16_vCPUs,_with_the_last_two_starting_from_r²SCAN's_orbitals": {"the start in PBEsol": 192, "r²SCAN": 290, "LAK": 406, "HSE06": 1996}, "run_times": ["r²SCAN ground state, with core levels and field gradients, in VASP, 2 runs (180 atoms): 620 to 736 s each on 16 vCPUs (AMD EPYC, Intel Xeon).", "single points with a core hole in r²SCAN, then LAK, then HSE06, in VASP, 2 runs (180 atoms): 2,857 to 2,910 s each on 16 vCPUs (AMD EPYC).", "LAK ground state, with core levels and field gradients, in VASP (180 atoms): 706 s on 16 vCPUs (AMD EPYC).", "HSE06 ground state, with core levels and field gradients, in VASP (180 atoms): 2,869 s on 16 vCPUs (AMD EPYC)."]}